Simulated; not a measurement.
{"material": "amorphous SiO₂/largely crystalline HfO₂ with an oxide layer of Pm, at 10.9×10¹⁴ cations/cm²", "family": "thinner and thicker dipole layers between amorphous silica and largely crystalline hafnia", "design": {"dopant": "Pm", "codopant": null, "share": 50, "cations": 12}, "added_cations_1e14_per_cm2": {"Pm": 10.88}, "method": "Learned potentials made this structure. NEP89 quenched the two films, and PET-MAD relaxed them, and then, with every mass set to 25 u, melted the middle of the stack at 5000 K, held it at 3200 K for 4.5 ps, cooled it to 1400 K in 9 ps and then to 100 K, and relaxed it. r²SCAN in our DFT code at 500 eV (PAW, Γ point, dipole correction) then relaxed it for up to 12 steps, towards 0.12 eV/Å. Atoms tagged 0 stayed where the potentials put them, and those tagged 2 moved as one body. The undoped stacks' and crystalline oxides' values were calculated beforehand in our DFT code, with the same PAW files. A threshold shift is the vacuum step of a blank, which is the same stack with a layer of HfO₂, less this stack's. The learned potential is poor for open 4f shells, so it melted La in place of Pm, and only the DFT relaxation tells the two apart. There Pm is trivalent, with its 4f electrons held in the core, so their levels are left out of the gap. The blank's layer has as many cations as this one. What HSE06 adds to the blank is taken from a blank with eight. No cell was tested for whether bonds still join the silica to the hafnia.", "check_against_measurements": "At this dose the method failed its check. With La, Al and Y, mean shifts from the blank were 0.37 V off, where predicting no shift gives 0.29, though the three came out in the measured order. From the stack with no layer, which wasn't the check's zero, they were 0.20 V off. The measured values were interpolated or scaled from other doses, and the other elements and quantities are unchecked at this one. No measured shift was compared for Pm.", "limits": "There is no silicon channel, gate metal or fixed charge, and the layer was put at the interface by hand. The potentials have no explicit long-range electrostatics. PET-MAD's energies favour large dipoles more than r²SCAN's do, so it probably exaggerates differences between layers. The slab's free faces can set its gap. The melt's height is fixed by an assumed volume for each oxide, which the added thickness mostly repeats.", "note": "This is one small glass. Its step scatters from glass to glass by 0.6 to 1.2 V, depending on the layer, so only the mean of many is a prediction. A state's shares are as our DFT code divides it among the atoms, and another division would give other shares.", "caution": "Some of these results are doubtful; see the notes after them.", "zero_of_the_shifts": "The blank only adds HfO₂ to HfO₂, which should shift nothing, yet its vacuum step lies 0.41 ± 0.05 V from that of the stack with no layer, for an unknown cause. So the zero of these shifts is unsure by about that much, and those from the blank were mostly more negative than the measured ones.", "threshold_shift_of_all_cells_V": {"mean": -0.833, "standard_error": 0.078, "cells": 128, "mean_from_the_stack_with_no_layer": -0.423}, "r2SCAN": {"vacuum_step_hafnia_less_silica_eV": -1.548, "slab_gap_eV": 3.913, "highest_filled_state_shares": {"O": 0.95, "Si": 0.0, "Hf": 0.02, "Pm": 0.03}, "lowest_empty_state_shares": {"O": 0.4, "Si": 0.0, "Hf": 0.6, "Pm": 0.0}, "threshold_shift_V": -0.398, "largest_force_left_eV_per_angstrom": 0.057, "dopants": {"Pm": {"effective_coordination_number": 5.46, "oxygen_bond_angstrom": 2.381, "share_of_its_oxygens_on_Si": 0.4, "share_of_its_oxygens_on_Hf": 0.58}}, "Si_O_Si_bridges": 41, "oxygens_on_one_Si": 14, "O_O_bonds": 0}, "structure_from_the_learned_potentials": {"cell_angstrom": [10.5, 10.5, 31.0], "elements": "O O O O O Si O Si O O O O Si O Si O Si O Si O O O O Si O Si Si Si O Si O O O Si O Si Si O Si Si O O Si O O Si O Si O O O O O O O Si Si O O O O Si O O O O O O Si O O Si O O O O Hf O Hf Hf Hf Hf O O O O O O O Hf O O O O O O Hf O Hf Hf O O O O O O Hf O O O O Hf O Hf O O O Hf O Hf O O O O Hf O O O O O Hf Hf Hf O O Hf Hf O O Hf O Hf Hf Hf O Pm O O O O O O Pm Pm Pm Pm O Pm O Pm Pm O O Pm O O O O O O Pm O Pm Pm", "tags": "111010001010100110011111111010010001111111010010001100111010000001000010112111222221212221211121221211112122112121212222221122122212111112112112111111111111111111111111111111", "positions_angstrom": [[7.565, 1.007, 11.457], [2.442, 7.532, 9.921], [5.41, 6.638, 11.247], [7.817, 4.798, 8.132], [8.968, 5.712, 12.913], [1.522, 1.25, 6.381], [5.402, 3.393, 7.875], [4.64, 0.647, 6.512], [8.955, 0.076, 13.893], [2.52, 8.545, 5.561], [4.288, 4.514, 9.94], [1.077, 5.396, 6.862], [5.691, 10.221, 9.222], [9.558, 6.74, 8.093], [8.636, 4.002, 6.976], [7.333, 10.219, 9.24], [2.182, 7.147, 11.473], [3.071, 0.876, 6.267], [10.462, 2.067, 8.735], [0.907, 10.118, 13.041], [4.591, 4.911, 15.647], [7.58, 6.924, 9.819], [0.216, 8.206, 17.224], [10.109, 5.505, 11.787], [5.075, 4.454, 12.606], [8.537, 6.28, 14.406], [6.306, 0.065, 11.881], [1.106, 8.886, 6.279], [6.955, 6.694, 14.447], [4.436, 5.568, 5.88], [0.708, 10.421, 5.818], [0.641, 2.754, 10.031], [4.964, 9.688, 5.879], [10.241, 6.297, 6.674], [1.336, 2.779, 5.776], [9.962, 0.205, 12.633], [4.508, 5.257, 11.348], [0.603, 6.801, 11.743], [4.216, 10.02, 15.926], [8.456, 0.297, 10.272], [3.047, 5.796, 11.847], [9.446, 5.214, 10.317], [2.011, 4.146, 6.408], [9.284, 1.156, 9.248], [1.316, 8.785, 7.905], [4.153, 4.334, 8.36], [2.278, 2.194, 12.071], [5.995, 3.208, 6.351], [0.04, 7.7, 5.896], [4.352, 5.691, 7.501], [0.508, 4.23, 12.202], [10.152, 1.809, 12.326], [7.597, 3.036, 6.245], [9.241, 5.176, 6.006], [2.863, 10.076, 9.707], [0.836, 2.737, 11.652], [6.375, 7.741, 10.541], [9.753, 3.099, 7.717], [5.511, 8.609, 9.47], [5.626, 4.54, 5.486], [3.855, 8.33, 7.8], [4.02, 8.399, 6.17], [4.667, 7.1, 5.434], [5.421, 1.825, 5.747], [1.115, 1.322, 7.926], [9.49, 9.957, 11.214], [2.792, 3.655, 7.761], [5.012, 0.698, 8.097], [2.661, 8.774, 8.822], [3.067, 4.83, 5.366], [9.05, 5.224, 15.572], [8.626, 5.834, 9.062], [5.378, 9.868, 17.086], [5.601, 0.088, 21.97], [2.254, 1.896, 25.632], [1.585, 1.087, 18.49], [4.23, 8.928, 21.471], [4.277, 9.402, 19.525], [7.504, 8.293, 25.206], [2.252, 5.707, 24.11], [0.503, 8.294, 25.208], [0.504, 3.043, 25.208], [7.504, 6.82, 23.818], [9.259, 3.041, 21.526], [0.503, 9.545, 23.623], [8.863, 8.387, 21.564], [0.504, 1.572, 23.818], [5.755, 7.148, 25.632], [0.504, 4.295, 23.625], [4.349, 5.002, 17.699], [9.251, 9.587, 25.579], [8.768, 2.862, 17.846], [2.184, 5.291, 21.957], [4.025, 1.14, 15.542], [9.252, 1.896, 25.631], [2.715, 3.821, 17.3], [4.004, 8.293, 25.209], [7.502, 1.57, 23.817], [6.009, 8.469, 18.645], [5.753, 5.707, 24.11], [3.612, 4.628, 19.709], [5.498, 6.612, 18.187], [1.37, 2.604, 20.951], [6.0, 5.751, 22.041], [2.253, 7.146, 25.634], [7.361, 1.636, 20.463], [5.752, 0.458, 24.107], [9.253, 7.146, 25.633], [1.128, 7.812, 20.423], [7.439, 8.157, 17.051], [4.001, 4.293, 23.627], [0.179, 9.227, 21.497], [7.503, 9.544, 23.622], [2.089, 6.156, 19.871], [4.001, 9.543, 23.624], [5.588, 0.528, 13.209], [2.251, 9.588, 25.582], [2.253, 0.458, 24.108], [0.504, 6.821, 23.819], [9.253, 0.458, 24.107], [5.753, 1.897, 25.632], [5.753, 4.339, 25.584], [9.336, 0.32, 21.951], [9.309, 5.709, 22.037], [7.503, 3.042, 25.208], [4.004, 1.571, 23.819], [10.259, 9.875, 19.567], [4.003, 6.819, 23.822], [7.501, 4.294, 23.625], [2.25, 4.338, 25.585], [7.263, 3.381, 21.497], [9.254, 5.707, 24.109], [7.468, 10.115, 21.276], [6.923, 2.124, 15.597], [3.757, 7.043, 20.985], [2.565, 1.884, 16.964], [4.239, 4.966, 21.552], [9.253, 4.336, 25.581], [2.378, 10.085, 21.566], [9.045, 8.934, 18.049], [5.754, 9.588, 25.581], [0.331, 4.23, 21.542], [7.758, 6.699, 21.137], [4.003, 3.042, 25.209], [2.735, 8.209, 12.56], [0.977, 8.507, 14.793], [2.586, 6.498, 17.987], [9.299, 7.718, 14.606], [5.191, 3.179, 21.414], [6.256, 8.288, 20.891], [2.055, 6.512, 14.964], [8.83, 10.496, 16.808], [3.414, 1.732, 20.429], [3.031, 0.053, 11.912], [4.387, 6.609, 14.16], [1.952, 9.201, 18.534], [6.682, 8.916, 11.748], [6.518, 1.617, 17.965], [2.654, 9.775, 16.38], [1.066, 5.139, 16.4], [5.292, 2.82, 14.341], [0.972, 2.592, 15.894], [4.182, 1.743, 18.32], [7.792, 5.252, 17.849], [8.163, 7.231, 19.235], [5.23, 0.367, 10.666], [7.532, 4.801, 20.181], [5.974, 3.902, 17.906], [7.437, 9.905, 19.209], [4.67, 8.934, 14.814], [9.96, 1.781, 19.598], [0.497, 4.984, 19.66], [9.248, 2.002, 15.587], [7.317, 9.155, 14.995]]}, "structure_after_r2SCAN": {"cell_angstrom": [10.5, 10.5, 31.0], "elements": "O O O O O Si O Si O O O O Si O Si O Si O Si O O O O Si O Si Si Si O Si O O O Si O Si Si O Si Si O O Si O O Si O Si O O O O O O O Si Si O O O O Si O O O O O O Si O O Si O O O O Hf O Hf Hf Hf Hf O O O O O O O Hf O O O O O O Hf O Hf Hf O O O O O O Hf O O O O Hf O Hf O O O Hf O Hf O O O O Hf O O O O O Hf Hf Hf O O Hf Hf O O Hf O Hf Hf Hf O Pm O O O O O O Pm Pm Pm Pm O Pm O Pm Pm O O Pm O O O O O O Pm O Pm Pm", "tags": "111010001010100110011111111010010001111111010010001100111010000001000010112111222221212221211121221211112122112121212222221122122212111112112112111111111111111111111111111111", "positions_angstrom": [[7.559, 0.997, 11.307], [2.422, 7.461, 9.838], [5.401, 6.613, 11.222], [7.817, 4.798, 8.132], [8.89, 5.532, 12.734], [1.522, 1.25, 6.381], [5.402, 3.393, 7.875], [4.64, 0.647, 6.512], [8.823, -0.05, 13.642], [2.52, 8.545, 5.561], [4.288, 4.455, 9.923], [1.077, 5.396, 6.862], [5.666, 10.175, 9.191], [9.558, 6.74, 8.093], [8.636, 4.002, 6.976], [7.304, 10.178, 9.134], [2.15, 7.076, 11.379], [3.071, 0.876, 6.267], [10.462, 2.067, 8.735], [0.87, 10.01, 12.928], [4.594, 4.711, 15.284], [7.607, 6.899, 9.847], [0.063, 8.023, 16.694], [10.117, 5.379, 11.706], [5.076, 4.381, 12.515], [8.388, 6.2, 14.156], [6.335, 0.056, 11.802], [1.106, 8.886, 6.279], [6.81, 6.601, 14.11], [4.436, 5.568, 5.88], [0.708, 10.421, 5.818], [0.655, 2.7, 10.035], [4.964, 9.688, 5.879], [10.241, 6.297, 6.674], [1.336, 2.779, 5.776], [9.939, 0.1, 12.487], [4.526, 5.22, 11.294], [0.582, 6.706, 11.698], [4.053, 9.825, 15.449], [8.441, 0.253, 10.141], [3.057, 5.755, 11.778], [9.502, 5.125, 10.218], [2.011, 4.146, 6.408], [9.264, 1.13, 9.138], [1.316, 8.785, 7.905], [4.153, 4.334, 8.36], [2.291, 2.049, 12.073], [5.995, 3.208, 6.351], [0.04, 7.7, 5.896], [4.352, 5.691, 7.501], [0.546, 4.14, 12.17], [10.14, 1.717, 12.266], [7.597, 3.036, 6.245], [9.241, 5.176, 6.006], [2.861, 10.022, 9.77], [0.863, 2.632, 11.651], [6.386, 7.712, 10.539], [9.753, 3.099, 7.717], [5.52, 8.561, 9.46], [5.626, 4.54, 5.486], [3.855, 8.33, 7.8], [4.02, 8.399, 6.17], [4.667, 7.1, 5.434], [5.421, 1.825, 5.747], [1.115, 1.322, 7.926], [9.482, 9.892, 11.05], [2.792, 3.655, 7.761], [5.012, 0.698, 8.097], [2.661, 8.774, 8.822], [3.067, 4.83, 5.366], [8.911, 5.197, 15.37], [8.626, 5.834, 9.062], [5.227, 9.77, 16.598], [5.376, -0.26, 21.396], [2.038, 1.512, 25.053], [1.348, 0.797, 17.987], [3.995, 8.618, 20.893], [3.953, 9.073, 18.948], [7.288, 7.909, 24.626], [2.036, 5.323, 23.531], [0.287, 7.91, 24.629], [0.288, 2.659, 24.628], [7.288, 6.436, 23.238], [9.033, 2.741, 20.926], [0.287, 9.161, 23.044], [8.664, 8.059, 20.99], [0.288, 1.188, 23.238], [5.538, 6.764, 25.052], [0.288, 3.911, 23.046], [4.198, 4.726, 17.284], [9.035, 9.203, 25.0], [8.574, 2.601, 17.482], [1.951, 4.967, 21.402], [3.714, 0.908, 14.997], [9.036, 1.512, 25.052], [2.61, 3.582, 16.655], [3.788, 7.909, 24.629], [7.286, 1.187, 23.238], [5.755, 8.23, 18.074], [5.537, 5.323, 23.53], [3.326, 4.298, 19.182], [5.352, 6.33, 17.728], [1.106, 2.324, 20.3], [5.807, 5.342, 21.459], [2.037, 6.763, 25.054], [7.148, 1.304, 19.896], [5.536, 0.074, 23.528], [9.037, 6.762, 25.054], [1.049, 7.639, 19.881], [7.178, 7.952, 16.559], [3.785, 3.909, 23.047], [-0.059, 8.924, 20.937], [7.287, 9.16, 23.042], [1.9, 5.921, 19.356], [3.785, 9.159, 23.045], [5.646, 0.473, 13.15], [2.035, 9.204, 25.002], [2.036, 0.074, 23.529], [0.288, 6.437, 23.239], [9.037, 0.074, 23.527], [5.537, 1.513, 25.053], [5.536, 3.955, 25.004], [9.115, 0.011, 21.382], [9.086, 5.386, 21.469], [7.287, 2.659, 24.629], [3.787, 1.187, 23.239], [10.034, 9.586, 19.024], [3.787, 6.436, 23.242], [7.285, 3.91, 23.045], [2.034, 3.954, 25.005], [7.03, 3.063, 20.927], [9.037, 5.324, 23.53], [7.244, 9.79, 20.719], [6.753, 2.121, 15.332], [3.586, 6.704, 20.477], [2.306, 1.652, 16.469], [4.015, 4.607, 20.996], [9.037, 3.952, 25.002], [2.208, 9.92, 21.087], [8.829, 8.627, 17.52], [5.538, 9.205, 25.002], [0.103, 3.94, 20.929], [7.553, 6.376, 20.522], [3.787, 2.659, 24.63], [2.657, 8.154, 12.46], [0.867, 8.194, 14.424], [2.402, 6.24, 17.497], [9.138, 7.651, 14.254], [4.937, 2.81, 20.795], [6.03, 7.956, 20.305], [1.948, 6.244, 14.626], [8.539, 10.294, 16.415], [3.126, 1.419, 19.86], [3.05, -0.068, 11.957], [4.265, 6.45, 13.948], [1.683, 8.991, 18.005], [6.718, 8.896, 11.721], [6.315, 1.352, 17.535], [2.528, 9.418, 15.897], [0.887, 4.909, 16.044], [5.075, 2.722, 14.132], [0.646, 2.429, 15.567], [3.933, 1.464, 17.796], [7.584, 4.853, 17.386], [8.093, 6.858, 18.655], [5.2, 0.302, 10.643], [7.349, 4.482, 19.634], [5.744, 3.572, 17.582], [7.216, 9.566, 18.697], [4.613, 8.759, 14.363], [9.722, 1.432, 19.11], [0.286, 4.793, 19.083], [8.999, 1.727, 15.293], [7.15, 8.988, 14.556]]}, "notes_on_the_results": {"known_limit": "Where our DFT code holds a lanthanide's 4f shell in the core, it uses pslibrary's PAW files with an added f projector. That projector was set by agreement with VASP, so a repeat in VASP isn't wholly independent. "}, "run_times": ["melt and quench of 2 cells with the learned potential PET-MAD, 64 runs (174 atoms): 4,081 to 6,000 s each on 4 vCPUs (AMD EPYC).", "r²SCAN relaxation in our DFT code, 128 runs (174 atoms): 169 to 997 s each on 16 vCPUs (AMD EPYC, Intel Xeon).", "HSE06 single point in our DFT code, 4 runs (174 atoms): 548 to 1,548 s each on 16 vCPUs (AMD EPYC, Intel Xeon)."]}